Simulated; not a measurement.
{"material": "amorphous Sb₃₆Te₆₄", "family": "selector and phase-change alloys", "design": {"base": "Sb", "second": "Te", "second_percent": 64, "third": null, "third_percent": 0, "fourth": null, "fourth_percent": 0}, "nominal_atomic_percent": {"Sb": 36.0, "Te": 64.0}, "method": "One cell of this glass, which learned potentials quenched from the melt and DFT then relaxed. One cell's values scatter about the glass's. The melts were cooled under a load, which was chosen to bring six trial glasses near their measured densities. So fast a quench leaves more disorder than a real glass has, and the composition may really crystallise or unmix. The cells were relaxed in r²SCAN+rVV10 at one k-point, without spin, first by VASP and then more tightly by our DFT code, which moved this cell's atoms by up to 1.04 Å. The density, the neighbours, the spectrum and HSE06's levels are our DFT code's, of the cells as it left them. The moduli, the formation energy and any dielectric constant are VASP's, of the cells as VASP had left them. A cell counts as relaxed if no force is over 0.15 eV/Å. A learned potential proposes how the ions follow a strain or a field, and directions in which it slides are pinned. That can leave one cell's modulus a fifth too high. The moduli are Voigt's averages, an upper bound. Neighbours are counted within 0.4 Å of the sum of their covalent radii but not across four-membered rings, and their means are over the atoms. The mean bond length averages each kind of bond's median. The formation energy is from the elements' crystals and molecules, whose runs had their own cutoff and k-meshes, with no correction. The electrons' responses are plain r²SCAN's. The spectrum is our DFT code's, of independent electrons on a 2×2×2 mesh, with the empty bands raised by HSE06's shift. Tauc's line is fitted where α is 100,000 to 400,000 per cm. The index is at 1550 nm, from that spectrum alone. The index leaves out the defects' absorption, below the Tauc gap or under 0.25 eV in r²SCAN. From that cut up to the foot of the range of Tauc's fit, or to 0.2 eV above the cut if that is higher, ε₂ is capped by a curve of Tauc's form, (1 − cut/E)², which is scaled to meet the spectrum there, so that ε₂ falls to zero with no step. That shape is a choice. The cut, and the share of ε₂ that the cap keeps, are the whole glass's. A nearly gapless cell's index can be a fifth from the others'. In plain r²SCAN this cell's gap is 0.28 eV at Γ, but 0.01 eV on the spectrum's mesh, so a gap at Γ overstates its band gap.", "check_against_measurements": {"summary": "Against measurements on chalcogenide films and glasses, this method's mean error, and its root-mean-square error in a change, were: density 3% low and 4% (32 cases, and 1 with no value); Young's modulus 14% low and 20% (32 cases); index 7% high and 11% (18 cases); dielectric constant κ 4% high and 24% (8 cases, and 2 with no value); Tauc gap 22% low and 29% (27 cases). Over amorphous materials of all sorts, they were 1% high and 2% for 50 bond lengths, and 1% high and 13% for 53 coordination numbers. Between like materials the Tauc gap did no better than predicting no change. There were too few cases to judge dielectric constant κ. No formation energy or thermal conductivity was compared. The check didn't have the cap on the spectrum, or our DFT code's relaxation, spectra and levels, so the errors with those are untested.", "properties": {"density": {"bar": "met", "least_change_taken_as_resolved": "10%"}, "Young's modulus": {"bar": "missed, with an error in a change of 20%, against a bar of 13% and 44% for predicting no change", "least_change_taken_as_resolved": "22%"}, "refractive index": {"bar": "missed, with an error in a change of 11%, against a bar of 3.5% and 22% for predicting no change", "least_change_taken_as_resolved": "13%"}, "mean bond length": {"bar": "missed, with an error in a change of 2.7% among films, against a bar of 2% and 22% for predicting no change", "least_change_taken_as_resolved": "4%"}, "mean coordination number": {"bar": "missed, with an error in a change of 13% (15% among films), against a bar of 10% and 69% for predicting no change", "least_change_taken_as_resolved": "17%"}}, "failed": {"Tauc gap, between like materials": "an error in a change of 29%, against a bar of 9% and 24% for predicting no change"}}, "atoms_in_the_cell": {"Sb": 36, "Te": 64}, "density_g_per_cm3": 5.909, "youngs_modulus_gpa": null, "mean_coordination": 2.66, "mean_bond_length_angstrom": 2.9, "formation_energy_ev_per_atom": 0.006, "refractive_index": 5.129, "tauc_gap_ev": 0.58, "bulk_modulus_gpa": null, "shear_modulus_gpa": null, "hse06_gap_between_levels_at_gamma_ev": 0.422, "failures": [], "structure_from_the_learned_potential": {"cubic_cell_side_angstrom": 15.052, "positions_angstrom": {"Sb": [[13.967, 0.295, 4.375], [14.876, 14.54, 0.397], [8.092, 6.288, 14.709], [2.631, 2.876, 9.521], [6.121, 11.16, 4.417], [2.792, 10.629, 9.286], [8.422, 8.93, 1.153], [5.914, 2.69, 0.498], [13.311, 3.655, 1.863], [7.795, 7.502, 5.726], [6.003, 15.041, 3.754], [14.487, 11.205, 4.465], [7.491, 13.744, 0.023], [2.033, 6.343, 0.152], [10.017, 14.338, 4.032], [3.228, 1.563, 5.9], [1.474, 13.955, 11.271], [0.734, 6.921, 4.363], [5.449, 4.459, 7.896], [10.658, 10.248, 4.509], [10.764, 8.734, 8.52], [11.387, 12.131, 0.614], [12.718, 4.183, 8.877], [9.141, 11.208, 11.951], [14.508, 9.47, 8.534], [3.651, 7.96, 6.156], [9.987, 2.352, 14.311], [12.668, 13.672, 12.021], [1.28, 2.781, 13.357], [10.517, 0.454, 9.955], [11.981, 5.705, 5.232], [9.358, 2.677, 6.762], [8.999, 4.244, 2.898], [5.238, 12.721, 11.913], [2.558, 9.7, 13.149], [9.784, 13.12, 8.256]], "Te": [[8.393, 1.542, 1.827], [10.136, 6.931, 12.32], [8.182, 14.93, 6.116], [12.13, 1.487, 7.885], [1.732, 7.735, 8.393], [11.63, 11.257, 9.652], [14.201, 8.068, 13.139], [4.284, 11.44, 2.134], [12.743, 10.246, 2.317], [14.496, 13.709, 8.327], [4.201, 10.725, 6.543], [5.8, 7.494, 7.957], [6.32, 5.271, 1.75], [5.91, 8.397, 3.731], [8.564, 8.456, 10.629], [14.293, 4.699, 6.54], [10.901, 4.806, 0.386], [9.804, 7.492, 3.228], [11.315, 2.946, 4.331], [13.693, 11.854, 13.915], [0.501, 0.959, 7.159], [7.337, 4.127, 5.289], [0.448, 9.014, 0.4], [11.829, 12.826, 5.645], [12.534, 0.322, 1.727], [12.755, 8.719, 6.008], [5.976, 7.218, 13.069], [0.767, 13.488, 3.231], [1.731, 1.504, 1.276], [13.664, 1.047, 13.1], [13.522, 6.465, 2.659], [2.723, 5.629, 2.884], [4.723, 9.717, 11.167], [6.925, 11.138, 13.95], [10.293, 5.413, 7.714], [13.0, 7.468, 9.94], [8.817, 12.029, 2.678], [2.94, 4.644, 6.641], [4.671, 2.434, 3.492], [10.042, 13.952, 13.085], [8.481, 10.185, 6.643], [1.618, 9.515, 3.553], [10.639, 9.576, 14.498], [0.542, 2.584, 3.613], [3.245, 1.168, 11.75], [1.205, 12.012, 6.961], [1.57, 7.155, 12.102], [2.751, 12.945, 13.651], [14.501, 4.766, 14.545], [7.454, 12.171, 9.802], [8.135, 1.965, 9.469], [6.423, 0.209, 12.95], [0.504, 10.856, 11.007], [3.692, 4.263, 13.942], [4.841, 13.992, 1.232], [3.599, 13.463, 9.457], [5.183, 1.442, 7.887], [7.567, 3.503, 13.269], [4.387, 8.279, 0.01], [4.502, 4.715, 10.585], [0.355, 4.022, 10.847], [9.237, 4.518, 10.788], [11.497, 3.169, 11.806], [3.997, 13.865, 5.301]]}}, "structure_relaxed_by_dft": {"cubic_cell_side_angstrom": 15.222, "positions_angstrom": {"Sb": [[13.961, 0.334, 4.524], [15.108, 14.488, 0.529], [8.101, 6.321, 14.728], [2.533, 2.814, 9.657], [5.385, 11.927, 3.895], [2.912, 10.681, 9.233], [8.479, 8.968, 1.085], [5.82, 2.831, 0.18], [13.408, 3.649, 1.761], [8.007, 7.67, 5.795], [6.189, 0.556, 3.681], [14.867, 11.568, 4.895], [7.706, 14.049, 15.184], [1.95, 6.653, 0.268], [10.097, 14.363, 4.363], [2.96, 2.031, 5.717], [1.684, 14.088, 11.448], [0.275, 6.88, 4.422], [5.391, 4.481, 7.82], [10.955, 10.443, 4.549], [10.579, 8.902, 8.629], [11.612, 12.163, 0.742], [13.078, 3.52, 9.135], [9.325, 11.24, 12.078], [14.539, 9.42, 8.561], [4.018, 8.292, 5.834], [9.996, 2.519, 14.422], [13.118, 13.482, 12.176], [1.342, 2.713, 13.622], [9.762, 0.591, 10.548], [12.032, 5.389, 5.242], [9.578, 2.469, 6.951], [9.112, 4.135, 2.966], [5.349, 12.79, 12.113], [2.403, 9.919, 13.322], [9.624, 13.501, 8.683]], "Te": [[8.704, 1.626, 1.611], [10.179, 7.252, 12.437], [8.2, 14.783, 6.488], [12.002, 0.895, 8.788], [1.694, 7.998, 8.005], [11.652, 11.139, 10.005], [14.319, 7.921, 12.615], [3.17, 11.285, 2.171], [13.16, 10.504, 2.56], [14.984, 13.84, 8.501], [4.79, 10.905, 6.518], [5.899, 7.509, 7.909], [6.499, 5.186, 1.685], [6.194, 8.346, 3.808], [8.323, 8.677, 10.949], [14.638, 4.648, 6.062], [10.811, 5.025, 0.173], [10.004, 7.897, 3.19], [11.508, 2.74, 4.279], [13.956, 11.797, 14.233], [0.152, 1.081, 7.254], [7.595, 3.789, 5.363], [0.303, 8.991, 0.185], [12.1, 13.074, 5.888], [12.679, 0.076, 1.749], [12.65, 8.602, 6.332], [5.456, 7.065, 13.332], [0.808, 13.791, 3.608], [1.742, 1.33, 1.369], [14.239, 0.73, 13.352], [13.442, 6.432, 2.527], [2.498, 5.891, 3.048], [4.826, 9.915, 11.45], [6.991, 11.446, 14.234], [10.878, 5.009, 7.885], [13.456, 7.223, 9.957], [9.066, 12.133, 2.89], [2.747, 4.719, 6.721], [4.561, 2.835, 3.4], [10.593, 13.912, 13.224], [8.764, 10.277, 6.826], [1.713, 9.727, 3.897], [10.748, 9.639, 14.705], [0.398, 2.652, 3.5], [3.36, 1.207, 11.865], [1.648, 12.41, 7.041], [1.778, 7.305, 12.172], [2.95, 13.216, 13.884], [14.877, 4.805, 14.818], [7.44, 12.132, 9.911], [7.956, 2.47, 9.316], [6.756, 0.234, 12.933], [0.653, 11.01, 10.984], [3.847, 4.407, 14.031], [5.259, 14.329, 1.41], [3.805, 13.534, 9.631], [4.87, 1.496, 7.711], [7.605, 3.543, 13.231], [4.393, 8.626, 0.137], [4.487, 4.708, 10.471], [0.404, 4.06, 11.24], [9.495, 4.944, 10.93], [11.96, 3.915, 11.711], [4.436, 14.206, 5.252]]}}, "structure_as_vasp_had_left_it": {"cubic_cell_side_angstrom": 15.227, "positions_angstrom": {"Sb": [[14.094, 0.351, 4.57], [14.968, 14.571, 0.543], [8.099, 6.37, 14.786], [2.556, 2.814, 9.698], [5.891, 11.563, 4.421], [2.712, 10.671, 9.359], [8.47, 8.978, 1.154], [5.856, 2.833, 0.49], [13.465, 3.706, 1.853], [7.847, 7.704, 5.837], [6.134, 0.133, 3.727], [14.804, 11.358, 4.595], [7.598, 13.989, 0.022], [2.069, 6.457, 0.176], [10.123, 14.367, 4.194], [3.269, 1.763, 5.932], [1.424, 13.983, 11.379], [0.592, 6.987, 4.379], [5.544, 4.422, 8.014], [10.877, 10.38, 4.567], [10.625, 8.98, 8.673], [11.504, 12.129, 0.65], [13.126, 4.187, 9.04], [9.231, 11.451, 11.979], [14.473, 9.332, 8.501], [3.729, 8.169, 6.029], [9.984, 2.552, 14.545], [12.865, 13.709, 12.185], [1.359, 2.684, 13.664], [10.677, 0.509, 10.06], [12.213, 5.587, 5.274], [9.657, 2.699, 6.88], [9.055, 4.323, 2.983], [5.202, 12.961, 12.11], [2.52, 9.926, 13.274], [9.893, 13.385, 8.367]], "Te": [[8.594, 1.691, 1.702], [10.076, 7.096, 12.377], [8.319, 14.965, 6.294], [12.343, 1.482, 8.002], [1.628, 7.787, 8.26], [11.652, 11.328, 9.933], [14.457, 7.954, 13.24], [4.137, 11.678, 2.137], [12.963, 10.385, 2.424], [14.763, 13.765, 8.491], [4.383, 10.811, 6.765], [5.746, 7.503, 7.955], [6.453, 5.352, 1.773], [5.979, 8.567, 3.878], [8.483, 8.529, 10.601], [14.684, 4.479, 6.106], [10.91, 5.024, 0.263], [9.916, 7.775, 3.291], [11.414, 2.9, 4.336], [13.723, 11.725, 13.989], [0.554, 0.835, 7.214], [7.582, 4.261, 5.409], [0.427, 9.103, 0.293], [12.091, 13.054, 5.772], [12.651, 0.275, 1.853], [13.113, 8.686, 5.961], [5.871, 7.329, 13.187], [0.777, 13.753, 3.491], [1.668, 1.307, 1.294], [13.922, 0.814, 13.398], [13.625, 6.524, 2.595], [2.674, 5.752, 2.889], [4.784, 10.026, 11.362], [6.926, 11.469, 14.082], [10.694, 5.288, 7.861], [13.141, 7.423, 10.09], [8.957, 12.029, 2.839], [3.027, 4.598, 6.703], [4.731, 2.526, 3.517], [10.268, 13.922, 13.267], [8.671, 10.347, 6.833], [1.685, 9.62, 3.523], [10.653, 9.618, 14.691], [0.47, 2.692, 3.641], [3.243, 1.103, 11.87], [1.304, 12.134, 7.054], [1.684, 7.297, 12.158], [2.828, 13.122, 13.821], [14.731, 4.719, 14.725], [7.569, 12.623, 9.929], [8.344, 2.026, 9.56], [6.488, 0.36, 13.219], [0.487, 10.988, 11.184], [3.726, 4.302, 14.169], [4.966, 14.213, 1.26], [3.543, 13.526, 9.559], [5.12, 1.45, 8.003], [7.547, 3.582, 13.421], [4.42, 8.383, 0.026], [4.469, 4.707, 10.619], [0.41, 4.077, 11.192], [9.38, 4.599, 10.94], [11.892, 3.669, 11.602], [4.337, 14.047, 5.346]]}}, "notes_on_the_results": {"why_null": "Values of youngs_modulus_gpa, bulk_modulus_gpa and shear_modulus_gpa that aren't known to be sound are left out."}, "run_times": ["melt and quench on a learned NEP in LAMMPS, and an anneal on PET-MAD-S 1.6, 6 runs (100 atoms): 1,119 to 1,434 s each on 4 vCPUs (AMD EPYC).", "r²SCAN+rVV10 relaxation in our DFT code, 5 runs (100 atoms): 143 to 759 s each on 8 vCPUs (Intel Xeon).", "r²SCAN optical spectrum and HSE06 levels in our DFT code, 5 runs (100 atoms): 131 to 468 s each on 16 vCPUs (AMD EPYC, Intel Xeon)."]}